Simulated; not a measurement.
{"formula": "Mg2Al4Si5O18", "space_group": "Cccm", "property": "surface energy and band edges", "of": {"face": "(1 1 1)", "termination": "half a plane of O, with MgO at 0.54 Å beneath it as cut"}, "method": {"name": "r²SCAN on a slab, with HSE06 for the band edges that are marked so", "program": "dft", "known_error": "In our tests on ten faces, ionisation energies were on average 0.4 eV off in HSE06 and 0.8 in r²SCAN, and up to 1.1 and 1.7 too low (MgO), and seven faces' affinities 0.3 and 0.4 eV off on average, and up to 0.9 and 1.2; the surface energy is untested."}, "notes": ["The cut parts groups that share a corner in the crystal, and leaves the bridging O on only one of them. Such a face may bond again in a way that wasn't found, and lie much lower.", "The band edges are the crystal's own, and leave out the face's states in the gap.", "The cut leaves half of one plane on each side, and a face that ends in a whole plane can have very different values.", "The cut breaks 3.2 Al–O (1.76 to 1.77 Å), 3.2 Si–O (1.62 to 1.64 Å) and 1.6 Mg–O (2.10 Å) bonds per nm², for the two new faces together.", "The slab is bare and stoichiometric. A learned potential (PET-OMat) chose its cut and starting positions, from which r²SCAN relaxed it, with its middle held. A reconstruction may have been missed.", "The remaining notes are on the crystal's structure and ground state.", "The gap in r²SCAN is typically 20 to 30% too narrow, by our tests."], "caution": "Some of these results are doubtful; see the notes after them.", "values": {"surface_energy_J_per_m2": 1.68, "ionisation_energy_eV": 8.02, "electron_affinity_eV": 2.4, "ionisation_energy_hse06_eV": 8.87, "electron_affinity_hse06_eV": 2.15, "gap_at_face_eV": 2.38, "filled_surface_states_above_valence_top_eV": 2.11, "empty_surface_states_below_conduction_bottom_eV": 1.14, "tensile_surface_stress_averaged_over_directions_N_per_m": 1.8, "outer_atoms_move_out_from_slab_middle_A": {"O": -0.05}}, "structure": {"cell": {"a": 9.721, "b": 17.09, "c": 9.37}, "sites": [["Mg", "8h", 0, 0.1624, 0.25], ["Al", "8k", 0.25, 0.25, 0.25], ["Al", "8l", 0.1916, 0.0508, 0], ["Si", "4a", 0, 0, 0.25], ["Si", "8l", 0.0781, 0.3071, 0], ["Si", "8l", 0.2381, 0.6355, 0], ["O", "8l", 0.0797, 0.6648, 0], ["O", "8l", 0.1851, 0.3774, 0], ["O", "8l", 0.2499, 0.5435, 0], ["O", "16m", 0.0836, 0.0625, 0.1511], ["O", "16m", 0.1028, 0.2524, 0.1413], ["O", "16m", 0.189, 0.1737, 0.3584]], "relaxed_in": "r²SCAN", "starting_structure": "a calculated one from the Materials Project", "slab": {"atoms": 174, "thickness_A": 18.8, "surface_cell": {"a": 9.83, "b": 13.5, "gamma": 69.1}}}, "ground_state": {"method": "r²SCAN", "program": "dft", "energy_above_hull_meV_per_atom": 0, "magnetic_order": "none"}, "notes_on_the_results": {"notes": ["The face's states suggest that broken Si–O bonds are left dangling, and a face that rebonds can have a far lower energy and other band edges.", "Another cut of this face gives 1.71 J/m².", "Another cut of this face gives 1.57 J/m².", "The remaining notes are on the crystal's structure and ground state.", "Learned potentials relaxed some other structures of this formula and put them higher, and DFT didn't calculate them, so one may still be lower."]}, "run_times": {"this_property": ["The learned potential PET-OMat, first guess at the structure, which DFT may not use (58 atoms): 10 s on 4 vCPUs (Intel Xeon).", "The learned potential PET-OMat, screening and relaxations of candidate slabs, 6 runs: from 3.3 min (at most 128 atoms, 1 face) to 25 min (at most 200 atoms, 7 faces) on 16 vCPUs, summing to 53 min.", "r²SCAN relaxation in a fixed cell (174 atoms, 2 k-points, cell with vacuum, 8 steps): 6 s on one H100 GPU.", "r²SCAN single point (174 atoms, 6 k-points, cell with vacuum): 5 s on one H100 GPU.", "r²SCAN single point (58 atoms, 30 k-points): 41 s on 4 vCPUs (Intel Xeon Platinum 8488C).", "r²SCAN single point, 22 runs: from 9 s (58 atoms, 3×3×3 k-mesh) to 8.1 min (174 atoms, 36 k-points, cell with vacuum) on 16 vCPUs (AMD EPYC), summing to 29 min.", "r²SCAN relaxation in a fixed cell, 8 runs (4 k-points, cell with vacuum): from 41 s (116 atoms, 5 steps) to 97 s (174 atoms, 7 steps) on 16 vCPUs (AMD EPYC), summing to 9.7 min.", "r²SCAN single point with band energies, 5 runs: from 11 s (58 atoms, 3×3×3 k-mesh, bands at 1 k-point) to 3.3 min (174 atoms, 6 k-points, bands at 14 k-points, cell with vacuum) on 16 vCPUs (AMD EPYC), summing to 11 min.", "r²SCAN single point with band energies (58 atoms, 8 k-points, bands at 1 k-point): 18 s on 4 vCPUs (AMD EPYC).", "HSE06 single point with band energies (58 atoms, 8 k-points, bands at 1 k-point): 22 s on 32 vCPUs (AMD EPYC).", "HSE06 single point, 4 runs (116 atoms, cell with vacuum): from 95 s (2 k-points) to 3.1 min (4 k-points) on 16 vCPUs (AMD EPYC), summing to 8.0 min.", "Together these used 30 vCPU-hours and 11 s of an H100.", "These runs were for 7 cuts of its faces together."]}}